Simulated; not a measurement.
{"material": "amorphous Si₆₄Al₃₆ oxynitride with 42% N", "family": "silicate glasses and oxynitrides", "design": {"base": "Si", "second": "Al", "second_percent": 36, "third": null, "third_percent": 0, "fourth": null, "fourth_percent": 0, "nitrogen": 42}, "nominal_atomic_percent": {"Al": 14.38, "N": 25.23, "O": 34.84, "Si": 25.56}, "method": "One cell of this glass, which learned potentials quenched from the melt and DFT then relaxed. One cell's values scatter about the glass's. Springs kept the hot anions from pairing. So fast a quench leaves more disorder than a real glass has, and the composition may really crystallise or unmix. VASP then calculated the cells in r²SCAN+rVV10 at one k-point, without spin. A cell counts as relaxed if no force is over 0.15 eV/Å. A learned potential proposes how the ions follow a strain or a field, and directions in which it slides are pinned. That can leave one cell's modulus a fifth too high. The moduli are Voigt's averages, an upper bound. Neighbours are counted within 1.32 times the cation's usual distance to its three nearest anions, and their means are over the cations. The mean bond length averages each kind of bond's median. The formation energy is from the elements' crystals and molecules, whose runs had their own cutoff and k-meshes, with no correction. The electrons' responses are plain r²SCAN's. The spectrum is of independent electrons on a finer mesh, with the empty bands raised by HSE06's shift. Tauc's line is fitted where α is 30,000 to 200,000 per cm, and no gap is given where it ends well below the cells' lowest transitions. The index is at 633 nm, from ε∞ in a finite field, with that spectrum's dispersion.", "check_against_measurements": {"summary": "Against measurements on dense films and bulk glasses of oxides and oxynitrides, this method's mean error, and its root-mean-square error in a change, were: density 1% low and 5% (45 cases); Young's modulus 18% low and 21% (29 cases); index 1% high and 3% (34 cases); dielectric constant κ 3% low and 37% (76 cases); Tauc gap 13% low and 23% (31 cases, and 1 with no value). Over amorphous materials of all sorts, they were 1% high and 2% for 50 bond lengths, and 1% high and 13% for 53 coordination numbers. No formation energy or thermal conductivity was compared.", "properties": {"density": {"bar": "met", "least_change_taken_as_resolved": "12%"}, "Young's modulus": {"bar": "missed, with an error in a change of 21% (23% among films), against a bar of 11% and 64% for predicting no change", "least_change_taken_as_resolved": "26%"}, "refractive index": {"bar": "missed, with an error in a change of 4.1% among films, against a bar of 3.5% and 19% for predicting no change", "least_change_taken_as_resolved": "7%"}, "dielectric constant κ": {"bar": "missed, with an error in a change of 37% (45% among films), against a bar of 15% and 90% for predicting no change", "least_change_taken_as_resolved": "57%"}, "Tauc gap": {"bar": "missed, with an error in a change of 23%, against a bar of 9% and 39% for predicting no change", "least_change_taken_as_resolved": "26%"}, "mean bond length": {"bar": "missed, with an error in a change of 2.7% among films, against a bar of 2% and 22% for predicting no change", "least_change_taken_as_resolved": "4%"}, "mean coordination number": {"bar": "missed, with an error in a change of 13% (15% among films), against a bar of 10% and 69% for predicting no change", "least_change_taken_as_resolved": "17%"}}}, "atoms_in_the_cell": {"Al": 15, "N": 25, "O": 35, "Si": 25}, "density_g_per_cm3": 2.892, "youngs_modulus_gpa": 154.39, "mean_coordination": 4.075, "mean_bond_length_angstrom": 1.749, "formation_energy_ev_per_atom": -2.171, "static_dielectric_constant": 7.509, "refractive_index": 1.779, "tauc_gap_ev": 5.41, "bulk_modulus_gpa": 103.061, "shear_modulus_gpa": 61.74, "electronic_dielectric_constant": 3.103, "hse06_gap_between_levels_at_gamma_ev": 4.572, "failures": [], "structure_from_the_learned_potential": {"cubic_cell_side_angstrom": 10.52, "positions_angstrom": {"Al": [[7.566, 8.943, 10.319], [1.567, 6.176, 4.067], [5.397, 8.597, 4.104], [9.525, 3.437, 9.936], [1.836, 7.028, 6.795], [8.351, 4.978, 7.917], [8.98, 0.681, 8.795], [7.802, 9.079, 3.252], [5.88, 0.821, 3.33], [7.891, 2.664, 6.672], [6.674, 3.655, 1.434], [2.617, 0.429, 0.213], [3.227, 6.047, 1.954], [7.056, 5.92, 4.117], [1.333, 2.047, 8.388]], "N": [[6.755, 7.565, 3.176], [1.553, 6.586, 2.266], [1.495, 3.389, 7.119], [7.898, 1.498, 10.152], [3.844, 4.233, 8.465], [3.118, 5.671, 6.347], [5.609, 4.899, 4.865], [2.75, 2.256, 9.913], [9.116, 9.546, 9.532], [0.456, 4.993, 4.947], [3.765, 10.08, 8.571], [8.437, 6.586, 5.306], [6.674, 10.071, 4.532], [5.391, 1.73, 8.599], [9.117, 4.075, 6.402], [1.584, 7.66, 5.116], [6.889, 1.936, 2.27], [2.104, 8.411, 7.994], [10.412, 8.87, 1.606], [8.351, 4.648, 3.628], [4.57, 7.235, 1.592], [5.608, 3.314, 10.506], [0.348, 7.478, 10.209], [7.653, 3.413, 8.406], [3.215, 9.206, 0.402]], "O": [[9.697, 5.112, 9.123], [4.624, 2.191, 3.723], [10.244, 7.049, 7.427], [8.276, 8.932, 6.605], [6.217, 9.785, 9.624], [3.585, 8.788, 3.462], [8.194, 0.887, 7.03], [3.044, 9.878, 5.771], [7.766, 6.606, 7.892], [1.385, 9.982, 3.701], [3.96, 7.046, 9.298], [2.927, 3.508, 1.916], [8.483, 3.878, 0.926], [7.798, 9.923, 1.536], [1.912, 2.171, 3.82], [3.343, 5.678, 3.748], [5.294, 9.885, 2.347], [3.161, 0.953, 1.825], [10.228, 0.977, 2.639], [6.284, 5.261, 1.991], [2.902, 5.109, 0.217], [10.127, 2.07, 8.859], [4.914, 7.434, 5.291], [10.498, 3.526, 2.604], [10.31, 2.298, 5.054], [9.328, 9.383, 3.951], [1.669, 5.868, 8.529], [0.987, 10.512, 10.233], [7.129, 7.409, 0.452], [5.924, 10.102, 7.026], [0.634, 3.659, 0.158], [3.98, 3.067, 6.025], [1.495, 0.599, 7.492], [9.603, 6.064, 1.699], [6.578, 2.421, 5.507]], "Si": [[0.157, 6.438, 8.927], [7.301, 10.158, 6.201], [3.165, 2.169, 2.839], [2.333, 9.016, 4.57], [0.277, 3.622, 5.972], [0.307, 2.229, 3.517], [4.271, 5.964, 5.123], [8.641, 7.374, 6.765], [10.483, 9.88, 2.971], [6.219, 6.868, 1.664], [5.278, 3.263, 5.085], [0.269, 7.168, 1.407], [7.628, 0.971, 1.181], [4.351, 2.863, 9.401], [3.258, 8.56, 9.296], [6.692, 2.518, 9.426], [3.052, 4.08, 6.916], [2.543, 9.93, 7.334], [9.288, 4.57, 2.248], [9.263, 5.163, 4.985], [4.082, 8.856, 1.792], [2.177, 3.571, 0.451], [0.0, 9.215, 10.414], [5.372, 0.027, 8.484], [3.204, 5.635, 9.175]]}}, "structure_relaxed_by_dft": {"cubic_cell_side_angstrom": 10.502, "positions_angstrom": {"Al": [[7.542, 8.911, 10.287], [1.568, 6.163, 4.057], [5.384, 8.59, 4.084], [9.51, 3.457, 9.905], [1.829, 7.018, 6.785], [8.328, 4.984, 7.904], [8.973, 0.67, 8.783], [7.797, 9.059, 3.248], [5.875, 0.817, 3.332], [7.873, 2.658, 6.676], [6.665, 3.642, 1.448], [2.612, 0.424, 0.211], [3.227, 6.008, 1.949], [7.047, 5.9, 4.085], [1.32, 2.035, 8.382]], "N": [[6.751, 7.552, 3.171], [1.556, 6.563, 2.26], [1.497, 3.375, 7.113], [7.871, 1.476, 10.132], [3.846, 4.23, 8.45], [3.118, 5.669, 6.346], [5.609, 4.899, 4.866], [2.737, 2.255, 9.891], [9.093, 9.51, 9.504], [0.463, 4.976, 4.941], [3.74, 10.085, 8.568], [8.428, 6.565, 5.288], [6.668, 10.058, 4.525], [5.381, 1.731, 8.583], [9.105, 4.063, 6.399], [1.576, 7.646, 5.107], [6.882, 1.923, 2.267], [2.099, 8.398, 7.977], [10.401, 8.852, 1.608], [8.344, 4.626, 3.615], [4.56, 7.209, 1.598], [5.597, 3.313, 10.5], [0.354, 7.466, 10.193], [7.645, 3.417, 8.405], [3.189, 9.179, 0.408]], "O": [[9.679, 5.121, 9.101], [4.623, 2.196, 3.714], [10.225, 7.041, 7.401], [8.273, 8.924, 6.58], [6.181, 9.767, 9.634], [3.566, 8.766, 3.458], [8.18, 0.89, 7.022], [3.039, 9.869, 5.763], [7.744, 6.612, 7.871], [1.386, 9.983, 3.699], [3.964, 7.048, 9.27], [2.931, 3.524, 1.912], [8.468, 3.859, 0.911], [7.79, 9.885, 1.534], [1.914, 2.178, 3.812], [3.344, 5.661, 3.748], [5.279, 9.855, 2.365], [3.172, 0.964, 1.812], [10.207, 0.978, 2.618], [6.287, 5.248, 2.018], [2.904, 5.111, 0.208], [10.101, 2.076, 8.852], [4.905, 7.436, 5.28], [10.494, 3.519, 2.593], [10.287, 2.28, 5.045], [9.316, 9.37, 3.955], [1.669, 5.863, 8.504], [0.976, 0.002, 10.223], [7.114, 7.377, 0.44], [5.923, 10.068, 7.032], [0.629, 3.681, 0.157], [3.972, 3.062, 6.011], [1.459, 0.594, 7.472], [9.586, 6.047, 1.684], [6.571, 2.414, 5.502]], "Si": [[0.159, 6.439, 8.905], [7.285, 10.142, 6.189], [3.166, 2.176, 2.832], [2.322, 9.004, 4.567], [0.28, 3.605, 5.967], [0.305, 2.222, 3.508], [4.271, 5.96, 5.122], [8.63, 7.365, 6.738], [10.468, 9.867, 2.966], [6.207, 6.854, 1.662], [5.274, 3.265, 5.078], [0.273, 7.152, 1.407], [7.612, 0.951, 1.177], [4.346, 2.864, 9.39], [3.246, 8.553, 9.284], [6.682, 2.515, 9.418], [3.048, 4.074, 6.907], [2.523, 9.919, 7.323], [9.274, 4.551, 2.231], [9.252, 5.142, 4.972], [4.061, 8.826, 1.787], [2.172, 3.576, 0.442], [10.496, 9.198, 10.394], [5.351, 0.029, 8.479], [3.209, 5.637, 9.146]]}}, "run_times": ["melt and quench on the learned potential PET-MAD-S 1.6 (with VASP's single points, to correct its pressure), 6 runs (98 to 103 atoms): 5,895 to 10,337 s each on 4 vCPUs (AMD EPYC).", "r²SCAN+rVV10 relaxation in VASP, 6 runs (98 to 103 atoms): 246 to 343 s each on 16 vCPUs (AMD EPYC, Intel Xeon).", "r²SCAN response to a field in VASP, 4 runs (100 to 103 atoms): 500 to 1,128 s each on 16 vCPUs (AMD EPYC, Intel Xeon).", "r²SCAN+rVV10 force constants in VASP, 4 runs (100 to 103 atoms): 442 to 687 s each on 16 vCPUs (AMD EPYC).", "r²SCAN+rVV10 elastic constants in VASP, 6 runs (98 to 103 atoms): 570 to 744 s each on 16 vCPUs (AMD EPYC, Intel Xeon).", "HSE06 levels in VASP, 4 runs (100 to 103 atoms): 86 to 124 s each on 16 vCPUs (AMD EPYC, Intel Xeon).", "r²SCAN optical spectrum in VASP, 4 runs (100 to 103 atoms): 279 to 640 s each on 16 vCPUs (AMD EPYC, Intel Xeon)."]}